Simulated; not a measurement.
{"formula": "Sr2Mg3Ga2", "space_group": "C2/m", "property": "electric field gradients and quadrupole couplings", "method": {"name": "r²SCAN", "program": "dft", "known_error": "In our tests on 74 crystals, 83 quadrupole couplings of various elements lay typically 10% from the measured ones, and within 25% four times in five, though small ones can be far off."}, "notes": ["The gradients are for atoms at rest. Vzz is the tensor's principal value of largest size. A coupling is the size of eQVzz/h, for the isotope's tabulated quadrupole moment Q (Stone, IAEA, INDC(NDS)-0833, 2021). A site's number counts its element's sites in the structure's order."], "caution": "Some of these results are doubtful; see the notes after them.", "structure": {"cell": {"a": 11.74, "b": 4.594, "c": 7.797, "beta": 115.43}, "sites": [["Sr", "4i", 0.3589, 0, 0.223], ["Mg", "2a", 0, 0, 0], ["Mg", "4i", 0.1359, 0, 0.4296], ["Ga", "4i", 0.3557, 0, 0.7846]], "relaxed_in": "r²SCAN", "starting_structure": "a calculated one from the Alexandria database"}, "values": {"sites": {"Sr": {"Vzz_1e21_V_per_m2": 4.41, "asymmetry": 0.74, "isotope": "87Sr", "quadrupole_coupling_size_MHz": 32.5, "highest_NQR_line_MHz": 5.17}, "Mg1": {"Vzz_1e21_V_per_m2": 1.6, "asymmetry": 0.06, "isotope": "25Mg", "quadrupole_coupling_size_MHz": 7.71, "highest_NQR_line_MHz": 2.31}, "Mg2": {"Vzz_1e21_V_per_m2": 0.85, "asymmetry": 0.04, "isotope": "25Mg", "quadrupole_coupling_size_MHz": 4.07, "highest_NQR_line_MHz": 1.22}, "Ga": {"Vzz_1e21_V_per_m2": 4.03, "asymmetry": 0.18, "Vzz_axis": "towards a neighbouring Mg", "isotope": "69Ga", "quadrupole_coupling_size_MHz": 16.7, "highest_NQR_line_MHz": 8.38}}}, "ground_state": {"method": "r²SCAN", "program": "dft", "energy_above_hull_meV_per_atom": 52, "magnetic_order": "none"}, "notes_on_the_results": {"notes": ["By Löwdin's projections, Ga's p orbital along the axis of Vzz holds 0.93 electrons, and the two across it 1.11 each on average. These counts move charge from anions to cations, so they compare only between sites with like neighbours, and to about 0.03 electron. In our tests an imbalance of under 0.2 electron followed the gradient poorly.", "At Sr, Mg1 and Mg2, a coarser mesh of k-points may change the gradient by up to a quarter, or by 0.04 × 10²¹ V/m² where it is small."]}, "run_times": {"this_property": ["r²SCAN single point with electric field gradients, 2 runs (7 atoms): 12 s (980 k-points) and 23 s (2,112 k-points) on 16 vCPUs (AMD EPYC).", "r²SCAN single point (7 atoms, 525 k-points): 13 s on 16 vCPUs (AMD EPYC).", "Together these used 13 vCPU-minutes."]}}